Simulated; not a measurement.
{"formula": "ScZr2", "space_group": "C2/c", "property": "optical response and colour of a metal", "method": {"name": "r²SCAN", "program": "dft", "known_error": "In our tests on 21 metals, its reflectance near 633 nm missed the measured one by 4 percentage points in the median, but by 19 to 28 in copper, TiN and AuAl₂, and in an earlier test by 38 in VN."}, "notes": ["The spectrum is that of independent particles, without local fields or spin–orbit coupling. The free electrons' damping isn't calculated, but taken as 0.1 eV. The transitions between bands are smeared by 0.1 eV, and their lifetimes, which would smooth peaks and dips, are left out.", "A reflectance is a flat surface's at normal incidence, and the colour is that of its mirror reflection in daylight. They and ε are means over polarisations. The film is free-standing and has that mean ε, and the sunlight is AM1.5G. The sphere is far smaller than the wavelength, and a value for a range is a mean over photon energy.", "The lowest plasmon is taken as the first energy at which ε₁ rises through zero with an ε₂ under 2, or under 5 if that zero is sharp. The strongest peak of energy loss can lie far higher. Over 8 eV ε₁ often grazes zero, so the plasmon can be many eV wide, and another zero could have counted. Its energy hasn't been tested against measurement."], "values": {"unscreened_plasma_energy_of_free_electrons_eV": 2.93, "least_unscreened_plasma_energy_over_polarisations_eV": 2.85, "polarisation_of_plasmon_and_onset": "none, as they are those of the mean ε", "lowest_plasmon_eV": 8.93, "interband_onset_eV": null, "reflectance_percent": {"450 nm": 60, "550 nm": 60, "633 nm": 60, "650 nm": 60}, "permittivity_at_633_nm": {"ε1": -1.9, "ε2": 27}, "interband_ε2": {"0.5 eV": 59, "0.75 eV": 49, "1 eV": 43, "1.25 eV": 33, "1.5 eV": 28, "2 eV": 26, "3 eV": 14, "5 eV": 7.5}, "plasmonic_quality_−ε1/ε2_at_633_nm": 0.07, "colour_CIELAB": {"L*": 82, "a*": 1, "b*": 0, "C*": 1}, "sunlight_absorbed_by_an_opaque_piece_percent": 40, "daylight_through_a_10_nm_film_percent": 18, "width_of_hyperbolic_range_eV": 0.0, "absorption_of_a_small_sphere_in_water_um2_per_um3": {"400 to 700 nm": 13, "700 to 1350 nm": 4.5}, "mean_interband_ε2_from_800_to_2500_nm": 41}, "structure": {"cell": {"a": 9.8, "b": 5.67, "c": 6.056, "beta": 122.29}, "sites": [["Sc", "4e", 0, 0.0886, 0.25], ["Zr", "8f", 0.1656, 0.4204, 0.7562]], "relaxed_in": "r²SCAN", "starting_structure": "a calculated one from the Alexandria database"}, "ground_state": {"method": "r²SCAN", "program": "dft", "energy_above_hull_meV_per_atom": 9, "magnetic_order": "none"}, "notes_on_the_results": {"notes": ["The free electrons' plasma energy is 2.93 eV (3.0 at 5° from a, 2.9 along b and 2.9 nearly perpendicular to the ab plane). The mean ε₁ first rises through zero at 0.54 eV, but with an ε₂ of 61 that is too damped to count as a plasmon. The lowest zero that is sharp, or has little loss, is the plasmon at 8.93 eV.", "Up to 8 eV, the mean ε₂ of the transitions between bands has a local peak of 4.7 at 7.8 eV. It is already over 1 at 0.3 eV, the lowest energy that is looked at, so no onset is given. A clear window, in which it stays under 1 just above the plasmon, is looked for only where the plasmon lies under 5 eV.", "At 633 nm, by axis, ε is −13 + 30i perpendicular to the ab plane, 3.6 + 28i along a and 4.1 + 24i along b. Depending on the polarisation, the reflectance runs from 54 to 69%, a contrast of 14 points by the unrounded values.", "The absorption of a small sphere of it in water has no strong, clear peak between 0.5 and 5 eV, but rises to 71 μm² per μm³ by 5 eV. The sphere's plasmon needs ε₁ near −3.5 and a small ε₂.", "From 6.98 eV to 7.74 eV, ε₁ is negative for one polarisation and positive for another, and that is the widest of several such stretches. But to count as hyperbolic it has to be larger in size than ε₂ in both, and no such range is 0.05 eV wide. Within that stretch it comes nearest at 7.36 eV, where ε is −1.4 + 2.6i perpendicular to the ab plane and 1.0 + 2.9i along a."]}, "run_times": {"this_property": ["r²SCAN single point with independent-particle optics (6 atoms, 432 k-points, 107 bands, k·p interpolation between the k-points): 1.7 min on 4 vCPUs (AMD EPYC)."]}}